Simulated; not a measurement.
{"formula": "Mn2PtBr8", "space_group": "C2/m", "property": "orbital make-up of the electronic states", "method": {"name": "r²SCAN+U+rVV10 (U = 1.7 eV on Mn), with Löwdin's projections of the states", "program": "our DFT code", "known_error": "In our tests on eleven compounds of Cr to Ni, VASP's U, which acts on other orbitals than our DFT code's, gave the d states 1 to 9 points more of the valence edge, in one made the lowest empty state another band's, and moved the d states' centre up by up to 0.4 eV and the anion's p down by up to 0.6 in the five where those were compared, while another choice of orbitals often changes a share by 10 to 60% of itself."}, "notes": ["Our DFT code projects the states on free atoms' orbitals, made orthogonal by Löwdin's method, and our own script averages over energy, so counts and shares are approximate.", "A shell's centre is the mean energy of the middle 80% of its filled states, over all its element's atoms, and its marks are the means around their 10% and 90% points. Its count includes its share of the bonds, so a formally empty shell has one too.", "Energies are from the valence-band top, and states are counted down to −12 eV, or −17 for Br 4p. A shell may have gaps between its marks, so its centre is a mean and needn't be a level. Weight in a distant band can pull a mark far out, and the centre too.", "The U lowers the filled states of the shell that it acts on and raises the empty ones, so these figures depend on its size.", "The shares of the highest filled and the lowest empty state are means over any states that are degenerate with them. Those within 0.3 eV can differ, since a flatter band nearby can outweigh that state.", "The rest of the states lies in shells that aren't named, such as most elements' outer s, or in no orbital, as between the atoms. Most metals' empty p shells aren't projected on, so their neighbours' counts and shares take in part of that weight.", "These states are calculated without spin–orbit coupling, which would split Br 4p and Pt 5d.", "The remaining notes are on the crystal's structure and ground state.", "In our tests on five chlorides and bromides, the gap in r²SCAN with a U was up to 1.5 eV too narrow.", "r²SCAN+U+rVV10 can choose the wrong magnetic order, or give one to a crystal that really has none."], "structure": {"cell": {"a": 13.706, "b": 7.131, "c": 6.643, "beta": 92.14}, "sites": [["Mn", "4i", 0.1538, 0, 0.4694], ["Pt", "2a", 0, 0, 0], ["Br", "4i", 0.1649, 0, 0.8539], ["Br", "4i", 0.3258, 0, 0.3884], ["Br", "8j", 0.0597, 0.2433, 0.244]], "relaxed_in": "r²SCAN+U+rVV10 (U = 1.7 eV on Mn)", "starting_structure": "a calculated one from the Alexandria database"}, "values": {"filled_shells": {"Mn 3d": {"electrons_per_atom": 5.2, "centre_eV": -3.1, "lower_mark_eV": -4.0, "upper_mark_eV": -0.9}, "Pt 5d": {"electrons_per_atom": 8.3, "centre_eV": -3.54, "lower_mark_eV": -5.0, "upper_mark_eV": -0.9}, "Br 4p": {"electrons_per_atom": 5.4, "centre_eV": -1.92, "lower_mark_eV": -4.5, "upper_mark_eV": -0.3}}, "shares_within_0.3_eV_of_the_valence_band_top_percent": {"Br 4p": 86, "Mn 3d": 9, "Pt 5d": 4, "the rest": 1}, "shares_within_0.3_eV_of_the_conduction_band_bottom_percent": {"Br 4p": 60, "Pt 5d": 34, "Mn 3d": 2, "the rest": 4}, "shares_of_the_highest_filled_state_percent": {"Br 4p": 84, "Mn 3d": 13, "Pt 5d": 1, "the rest": 1}, "shares_of_the_lowest_empty_state_percent": {"Br 4p": 60, "Pt 5d": 33, "Mn 3d": 2, "the rest": 4}}, "ground_state": {"method": "r²SCAN+U+rVV10", "program": "our DFT code", "energy_above_hull_meV_per_atom": 77, "magnetic_order": "antiferromagnetic"}, "run_times": {"this_property": ["Our DFT code, r²SCAN+U+rVV10 single point with density of states (22 atoms, 48 k-points, 360-point k-mesh for the density of states, spin-polarised): 3.9 min on 16 vCPUs (Intel Xeon)."]}}